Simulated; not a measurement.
{"formula": "Gd3In5O12", "space_group": "Ia-3d", "property": "electric field gradients and quadrupole couplings", "method": {"name": "r²SCAN", "program": "dft", "known_error": "In our tests on 74 crystals, none a known magnet or with a U, 83 quadrupole couplings lay typically 10% from the measured ones, but small ones can be far off, and in four salts with nearly degenerate d orbitals Fe's Mössbauer splittings were mostly 1.6 to 3 times too large."}, "notes": ["The gradients are for atoms at rest. Vzz is the tensor's principal value of largest size. A coupling is the size of eQVzz/h, for the isotope's tabulated quadrupole moment Q (Stone, IAEA, INDC(NDS)-0833, 2021). A site's number counts its element's sites in the structure's order.", "Spin–orbit coupling is left out, which can move the gradients at and beside Gd and In. In our tests it moved some heavy elements' by next to nothing, and Bi's in Bi₂Se₃ by over half.", "The gradient at Gd is less sure than the known error says: in our tests on three metals, Gd's was 0.4 to 1.6 times the measured one.", "The gradients are those of the magnetic state, whose order, uneven filling of the orbitals or slight distortion can give a site a gradient or an asymmetry that the structure's symmetry forbids. Where it makes a site's atoms differ, the largest is given. An NQR line leaves out the hyperfine field of that order, which would split it.", "The remaining notes are on the crystal's structure and ground state.", "The gap of an oxide of Zn, Cd, In or tetravalent Sn in r²SCAN is often half the real one.", "r²SCAN can choose the wrong magnetic order, or give one to a crystal that really has none."], "caution": "Some of these results are doubtful; see the notes after them.", "structure": {"cell": {"a": 13.089}, "sites": [["Gd", "24c", 0.125, 0, 0.25], ["In", "16a", 0, 0, 0], ["In", "24d", 0.375, 0, 0.25], ["O", "96h", 0.0216, 0.0628, 0.6519]], "relaxed_in": "r²SCAN", "starting_structure": "a calculated one from the Alexandria database"}, "values": {"sites": {"Gd": {"Vzz_1e21_V_per_m2": -6.47, "asymmetry": 0.89, "isotope": "155Gd", "quadrupole_coupling_size_MHz": 199, "highest_NQR_line_MHz": 112}, "In1": {"Vzz_1e21_V_per_m2": -6.75, "asymmetry": 0.0, "Vzz_axis": "along ⟨111⟩", "isotope": "115In", "quadrupole_coupling_size_MHz": 126, "highest_NQR_line_MHz": 21.0}, "In2": {"Vzz_1e21_V_per_m2": -9.18, "asymmetry": 0.0, "Vzz_axis": "along ⟨100⟩", "isotope": "115In", "quadrupole_coupling_size_MHz": 171, "highest_NQR_line_MHz": 28.6}, "O": {"Vzz_1e21_V_per_m2": 4.74, "asymmetry": 0.69, "isotope": "17O", "quadrupole_coupling_size_MHz": 2.93, "highest_NQR_line_MHz": 0.817}}}, "ground_state": {"method": "r²SCAN", "program": "dft", "energy_above_hull_meV_per_atom": 82, "magnetic_order": "ferromagnetic", "kind_of_order_is_decided_in_this_method": false}, "notes_on_the_results": {"notes": ["By Löwdin's projections, In1's p orbital along the axis of Vzz holds 0.42 electrons, and the two across it 0.39 each on average; In2's p orbital along the axis of Vzz holds 0.44 electrons, and the two across it 0.39 each on average. These counts move charge from anions to cations, so they compare only between sites with like neighbours, and to about 0.03 electron. In our tests an imbalance of under 0.2 electron followed the gradient poorly.", "Where the asymmetry is near 1, Vzz's sign and axis say little.", "The remaining notes are on the crystal's structure and ground state.", "The magnetic order is undecided, since the lowest states are too close to rank with confidence.", "The gap depends on the order: in r²SCAN and on the same k-points, another state, with a net moment of 7.0 μB per formula unit, has a gap that is 0.06 eV wider."]}, "run_times": {"this_property": ["r²SCAN single point with electric field gradients (80 atoms, 32 k-points, spin-polarised): 3.6 min on 16 vCPUs (Intel Xeon).", "r²SCAN single point (80 atoms, 32 k-points, spin-polarised): 3.4 min on 16 vCPUs (Intel Xeon).", "Together these used 1.9 vCPU-hours."]}}